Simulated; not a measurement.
{"formula": "Ge3SeS2", "space_group": "P2_1/m", "property": "point defect", "of": {"defect": "N on S's site", "site": ["S", "2e", 0.9478, 0.25, 0.6117]}, "method": {"name": "HSE06 supercell at one k-point, with the atoms held where r²SCAN+rVV10 left them after a search in PBEsol, and corrected for its size", "program": "VASP 6.6.1, with our DFT code for the band gap and the permittivities, and pydefect 0.10.1 for the correction"}, "notes": ["Charges from +1 to −1 were calculated, in a supercell of 72 atoms whose images lie 11.6 Å apart. There, at one mean-value k-point, away from Γ, VASP relaxed eleven defect structures with PBEsol, and then, with r²SCAN+rVV10, the best at each charge that the defect held. A relaxation stops, often at its first step in the second functional, once it is predicted to gain under 4 meV more in the first or 8 meV in the second, and that gain is counted. One that runs out of steps may have up to 50 meV left. The size correction (after Kumagai and Oba) uses a static permittivity of 18 to 32 by axis. Of two sites it is on the one that is lowest at a charge of −1, by 0.16 eV in PBEsol. Its other charges were started only there, and on another site its levels may differ.", "Only the nearest neighbours are listed, so longer bonds may be left out.", "A shallow level's depth isn't the hybrid's own, since the model takes its mass and permittivity from the study in r²SCAN."], "caution": "Some of these results are doubtful; see the notes after them.", "values": {"host_band_gap_eV": 0.9, "stable_charges": [0, -1], "transition_levels": [{"charges": "0/-1", "above_valence_band_eV": 0.02, "below_conduction_band_eV": 0.88, "kind": "shallow acceptor"}]}, "structure": {"cell": {"a": 5.785, "b": 3.664, "c": 12.435, "beta": 98.87}, "sites": [["Ge", "2e", 0.1215, 0.25, 0.1519], ["Ge", "2e", 0.255, 0.25, 0.4931], ["Ge", "2e", 0.3393, 0.25, 0.8312], ["Se", "2e", 0.5227, 0.25, 0.2841], ["S", "2e", 0.7333, 0.25, 0.9491], ["S", "2e", 0.9478, 0.25, 0.6117]], "relaxed_in": "r²SCAN+rVV10", "starting_structure": "a calculated one from the Alexandria database"}, "ground_state": {"method": "r²SCAN+rVV10", "program": "our DFT code", "energy_above_hull_meV_per_atom": 64, "magnetic_order": "none"}, "notes_on_the_results": {"notes": ["VASP then ran HSE06 on two of the defect's structures and on the perfect cell, with the atoms held. Those are the states that were stable in r²SCAN or might become so, and the hybrid hasn't tested any other charge. The valence-band top is the perfect cell's highest level, moved by r²SCAN's step from its k-point to the true top, and the gap of 0.9 eV is HSE06's by our DFT code.", "As the Fermi level rises through the gap, the defect's charge goes from 0 to −1. (0/−1) is shallow: no deeper state of its hole was found, and a hydrogen-like model with a calculated band mass of 0.74 free-electron masses binds it by roughly 0.017 eV. No positive state was found to be stable in the gap.", "Counting from the valence-band top, the study from r²SCAN+rVV10's energies, in the same gap, has (0/−1) shallow, about 0.017 eV from the valence-band top by a hydrogen-like model.", "At a charge of −1, it has 4 Ge at 1.97 to 2.06 Å, where S had 3 Ge at 2.44 to 2.48 Å, and lies 0.5 Å off the site, and one Ge atom has moved 1.5 Å towards the defect's site.", "In HSE06 some of the charge is in a band at a charge of 0, so that state is left out.", "These further numbers aren't settled. A state at a charge of 0 isn't counted, since some of the charge is in a band. If it is counted, then by HSE06's own states, at 0 and −1, (0/−1) lies 0.08 eV inside the valence band. The energy of so spread a hole depends on the cell. At its one k-point, the perfect crystal's highest filled level lies 0.14 eV below the valence-band top, and the hole gains up to 0.08 eV by exchange with itself.", "The remaining notes are on the crystal's structure and ground state.", "At its size, the gap in r²SCAN+rVV10 is typically 20 to 40% too narrow, by our tests, and can be under half the real one."], "on_the_method": {"known_error": "Only two deep acceptors' levels were checked, which were 0.06 and 0.13 eV deeper than measured."}}, "run_times": {"this_property": ["Our DFT code, r²SCAN single point, 2 runs (12 atoms): 9 s (40 k-points) and 20 s (144 k-points) on 4 vCPUs (AMD EPYC).", "Our DFT code, r²SCAN single point with band energies (12 atoms, 100 k-points, bands at 148 k-points): 15 s on 16 vCPUs (AMD EPYC).", "Our DFT code, r²SCAN single point with band energies, 2 runs (12 atoms, 100 k-points): 17 s (bands at 22 k-points) and 17 s (bands at 30 k-points) on 4 vCPUs (AMD EPYC).", "Our DFT code, HSE06 single point with band energies (12 atoms, 70 k-points, bands at 6 k-points): 3.4 min on 16 vCPUs (AMD EPYC).", "Our DFT code, r²SCAN single point with band energies (12 atoms, 70 k-points, bands at 4 k-points): 19 s on 4 vCPUs (AMD EPYC).", "Our DFT code, r²SCAN DFPT Γ-point phonons, permittivity and Born charges with their ground state (12 atoms, 100 k-points, further k-points of its own for the field's response): 1.7 min on 16 vCPUs (AMD EPYC).", "pydefect, finite-size charge corrections, 10 runs: 2 to 4 s each on 4 vCPUs, summing to 27 s.", "Its runs, timed or not, include those on the perfect crystal, and the semilocal search for the defect's structures."]}}